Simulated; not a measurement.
{"reaction": "[Fe(CN)₄(H₂O)₂]⁻ + e⁻ ⇌ [Fe(CN)₄(H₂O)₂]²⁻", "what": "Reduction of Fe(III) with 4 × cyanide, at a net charge of −1, to Fe(II), with no proton", "ligand": {"name": "cyanide", "as_a_neutral_molecule": "HCN", "SMILES_without_its_movable_protons,_and_with_its_donors_numbered": "[C-:1]#[N:2]"}, "about": "An equilibrium in water at 25 °C and infinite dilution, of the sort that decides what wet etches, cleans and polishes dissolve and keep in solution. A complex here has one central atom, and is given in its lowest form found, with whatever number of bound waters that has. Ions and ligands are crossed to fill series, so many of these species would really precipitate, polymerise or react further, or form too slowly to be seen, and none of that is considered.", "series": ["Reduction of M(III) with 4 × cyanide, at a net charge of −1, to M(II), with no proton", "Reduction of Fe(III) with 4 × L, at a net charge of −1, to Fe(II), with no proton", "Reduction of Fe(III) with n × cyanide, at a net charge of +3 − n, to Fe(II), with no proton", "Reduction of Fe(III) with 4 × cyanide, at a net charge of q, to Fe(II), with no proton"], "method": {"solvent": "There are two models of the water, both inside a continuum. The fuller one gives each solute 12 explicit outer waters, beyond any that are bound to its centre. The other has no outer waters. The continuum has no hydrogen bonds, and hydrates small or highly charged ions too weakly, so without outer waters a reaction that neutralises charge is often too favourable by many powers of ten.", "structures": "The learned potential OrbMol-v2, with a cheap continuum and corrections from DFT, searched the number of bound waters, the donors, the protons' places, the shape and the conformation. The lowest forms were then relaxed in B3LYP-D4 by PySCF, in C-PCM water with SMD's radii, with def2-SVP on H to F, def2-TZVP on heavier atoms (less the main groups' f functions), and diffuse functions on N, chalcogens and halogens. They were ranked by their free energy in ωB97M-V, the main method, less 8 kJ/mol for each bound water, which is our estimate of its gain from outer waters. The lowest was given outer waters, as were any close second and any likely form with one or two more bound waters, which may last only among outer ones. The lowest of those was then taken, by that method and the potential's vibrations, or by DFT's own where those were in doubt. It's used in every method. The model with no outer waters uses the form from which that cluster was begun, which needn't be its own lowest. Except under its clusters, a species is described below as it is with no outer waters.", "outer_waters": "The learned potential searched about 250 arrangements of the outer waters on that form, and B3LYP-D4 relaxed the whole of the likeliest cluster in which the solute keeps its protons and ligands. Its vibrations are from one-sided differences of DFT's forces, less the potential's estimate of their anharmonic error. A solute X has the chemical potential of X(H₂O)₁₂, less that of (H₂O)₁₂ at a twelfth of the liquid's concentration. One minimum so stands for the liquid's many arrangements. Bound waters may come off as it relaxes, which leaves more than 12 outer ones, and those further ones are subtracted at water's own chemical potential. The solute's conformation isn't searched again among the waters, so it may keep an inner hydrogen bond that they would really open. A free ligand, or an ion with only water's ligands, usually has the mean of two or three independent searches. Any CCSD(T) value with outer waters is ωB97M-V's, plus what CCSD(T) changes in the reaction without them, in which each proton is for this counted as H₃O⁺ less H₂O. There is none if a species has another form among the waters.", "free_energies": "All methods share the terms for nuclear motion: a rigid rotor with B3LYP-D4's unscaled harmonic vibrations, from differences of its forces, with Grimme's free-rotor entropy for modes under about 100 cm⁻¹. Small imaginary wavenumbers, which waters' nearly free turns often give, count as real. The terms include the spin's multiplicity and the symmetry number, which for a complex and its clusters is that of its donors on the nearest ideal polyhedron, halved if it's chiral and its ligand isn't. A linear complex has the whole molecule's, if that is larger. Other forms, conformers and orbital degeneracy aren't counted. Solutes are at 1 mol/L, and water is the pure liquid.", "stand_ins": "So it searched again, with a closed-shell element standing in for the centre, for the forms and outer waters of [Fe(CN)₄(H₂O)₂]⁻, and for the forms and outer waters of [Fe(CN)₄(H₂O)₂]²⁻. DFT relaxed both results with the real element, and the second was taken if it was clearly lower or a new form.", "energies": "Final energies are single points by PySCF, in the def2-TZVPD basis with density fitting, in SMD's continuum of water at 25 °C, with SMD18's radii for Br and I and at least 2 Å for each metal. Elements past Kr have def2's scalar-relativistic core potentials, and there is no other relativity, no spin–orbit coupling and no counterpoise correction. The second continuum is C-PCM, with 1.2 times the van der Waals radii (1.32 Å for H, and at least 2.4 Å for metals) and no surface tensions. The values in a vacuum are on the same structures. There most ions with two or more negative charges don't bind their last electrons, which only the basis holds in. Open shells are unrestricted. Several fillings of the centre's open shell were tried where its levels lie close. ", "water": "With outer waters, a water molecule's chemical potential is the step from (H₂O)₁₂ to (H₂O)₁₃, by the means of about 16 searches of each. Without them, it's that of one molecule in the continuum, at 55.34 mol/L.", "protons": "With outer waters, the proton's chemical potential is calculated, as the step from (H₂O)₁₂ to H⁺(H₂O)₁₂. Without them it isn't calculated: its hydration free energy is −1112.5 kJ/mol, which Tissandier and colleagues derived from measurements (as given by Kelly, Cramer and Truhlar, J. Phys. Chem. B 111, 408).", "electrons": "The electron is at the standard hydrogen electrode, with H₂ gas at 1 bar calculated in the same method.", "properties": "Charges, spins and Wiberg's bond orders are of ωB97M-V's orbitals in SMD, in intrinsic atomic orbitals that are built on the free atoms' Hartree–Fock orbitals. The frontier levels are that calculation's too, where the lowest empty one is often a diffuse state, and the dipole is about the centre of mass.", "tests": "Of 464 species that were searched again with twice the starts, 13 came out over 14 kJ/mol lower with outer waters, which is 2.5 powers of ten in a constant, and 13 as much higher. The largest fall was 25 kJ/mol. Of 925 searches of outer waters on ions that had several, 1 ended over 25 kJ/mol above their middle one, or the lower of two. Such a stray is left out, but wouldn't be noticed in a complex with a ligand, which nearly always has only one. In 189 reactions with no outer waters, ωB97M-V/def2-QZVPPD was 2.9 kJ/mol from the main method on average (4.2% of their free energies' mean size). In 189 reactions with no outer waters, ωB97M-V by Psi4 was 0.9 kJ/mol from the main method on average (1.3% of their free energies' mean size).", "runs": "The runs below include those on rival forms, whose warnings needn't apply to the forms that are used."}, "results": [{"model": "with 12 outer waters", "equation": "[Fe(CN)₄(H₂O)₂]⁻ + e⁻ ⇌ [Fe(CN)₄(H₂O)₂]²⁻", "known_error": "Against 76 potentials that were measured, or follow from measured constants, ωB97M-V's values with 12 outer waters were 0.20 V off on average (34% of their mean size), with a mean error of +0.12. The other methods' average misses were: PBE0-D3(BJ) 0.19, r²SCAN-D4 0.31, CCSD(T) 0.08 (on 12). Between like-charged cases that differ only in the ion or the ligand, the 104 changes were off by 35% of their measured mean size, and 96% of the 83 of 0.2 V or more had the right sign. Within one oxidation state, the 46 changes were off by 14% of their measured mean size, and 100% of the 35 of 0.2 V or more had the right sign. The check of ωB97M-V, whose marks were 0.3 V, 50% and 85%, was passed. For the 4 with this case's charges, the mean error was +0.44. For the 5 with this ion, the mean error was +0.23, with a standard deviation of 0.18. Too few have this ligand to give an error for those.", "scatter": "Independent searches of one solute's outer waters scatter by about 6 kJ/mol, which here is a standard deviation of about 0.08 in the value.", "standard potential against the hydrogen electrode, in V": {"ωB97M-V": 0.47, "PBE0-D3(BJ)": 0.45, "r²SCAN-D4": 0.47}, "agreement": "The 3 methods agree in sign, and span 0.02, or 4% of ωB97M-V's value. They share the structures and the model of the water, whose errors aren't in that spread."}, {"model": "with no outer waters", "equation": "[Fe(CN)₄(H₂O)₂]⁻ + e⁻ ⇌ [Fe(CN)₄(H₂O)₂]²⁻", "known_error": "Against 76 potentials that were measured, or follow from measured constants, ωB97M-V's values with no outer waters were 0.47 V off on average (83% of their mean size), with a mean error of +0.43. The other methods' average misses were: PBE0-D3(BJ) 0.36, r²SCAN-D4 0.27, LC-ωPBE-D3(BJ) 0.44, CCSD(T) 0.29 (on 12). Between like-charged cases that differ only in the ion or the ligand, the 104 changes were off by 29% of their measured mean size, and 99% of the 83 of 0.2 V or more had the right sign. Within one oxidation state, the 46 changes were off by 18% of their measured mean size, and 100% of the 35 of 0.2 V or more had the right sign. The check of ωB97M-V, whose marks were 0.3 V, 50% and 85%, was missed. For the 4 with this case's charges, the mean error was +0.18. For the 5 with this ion, the mean error was +0.36, with a standard deviation of 0.45. Too few have this ligand to give an error for those.", "standard potential against the hydrogen electrode, in V": {"ωB97M-V": 0.45, "PBE0-D3(BJ)": 0.17, "r²SCAN-D4": 0.2, "LC-ωPBE-D3(BJ)": 0.23}, "agreement": "The 4 methods agree in sign, and span 0.28, or 62% of ωB97M-V's value. They share the structures and the model of the water, whose errors aren't in that spread.", "in_another_continuum": {"ωB97M-V in C-PCM": 0.48}}], "free_energy's_parts_kJ_per_mol, with H₂ as the reductant": {"ωB97M-V energy in a vacuum": 1594.6, "ωB97M-V SMD solvation": -505.3, "the protons' cited hydration": -1112.5, "B3LYP-D4 nuclear motion, with spin and symmetry": -19.8, "total with no outer waters": -43.1, "ωB97M-V change to the model with outer waters": -2.2, "total with 12 outer waters": -45.3}, "species": [{"species": "[Fe(CN)₄(H₂O)₂]⁻", "spin": "doublet", "spins_tried": ["sextet", "doublet"], "ωB97M-V_⟨S²⟩": 0.769, "coordination_number": 6, "shape": "octahedral", "opposite_each_other": ["C of CN and C of CN", "C of CN and H₂O", "C of CN and H₂O"], "bonds_to_the_centre": [{"donor": "C of CN", "B3LYP-D4_lengths_Å": [1.914, 1.916, 1.966, 1.968], "ωB97M-V_bond_orders": [0.63, 0.63, 0.47, 0.47]}, {"donor": "H₂O", "B3LYP-D4_lengths_Å": [2.024, 2.029], "ωB97M-V_bond_orders": [0.22, 0.22]}], "ωB97M-V_charges_e": {"Fe": 1.09, "CN, on average": -0.61, "H₂O, on average": 0.18}, "ωB97M-V_spin_on_the_centre": 1.09, "most_positive_proton": {"on": "O", "ωB97M-V_charge_e": 0.444, "B3LYP-D4_bond_length_Å": 0.972}, "ωB97M-V_levels_eV": {"highest filled": -10.379, "lowest empty": -0.796}, "ωB97M-V_dipole_D": 16.36, "ωB97M-V_SMD_solvation_energy_kJ_per_mol": -295.7, "B3LYP-D4_zero_point_energy_kJ_per_mol": 220.8, "symmetry_number": 2, "searched": {"relaxations by the learned potential": 3432, "constitutions ranked by DFT": 247, "forms that DFT began to relax": 58}, "other_forms": [{"form": "[Fe(CN)₄(H₂O)₂]⁻", "spin": "sextet", "shape": "octahedral", "donors": {"C of CN": 4, "H₂O": 2}, "free_energy_above_it_with_no_outer_waters_kJ_per_mol": {"ωB97M-V": 60.4, "PBE0-D3(BJ)": 46.5, "r²SCAN-D4": 99.1, "LC-ωPBE-D3(BJ)": 98.7}}], "B3LYP-D4_harmonic_wavenumbers_cm⁻¹": "82 86 96 102 112 126 143 157 180 183 192 340 348 354 358 380 380 390 399 402 422 457 462 490 514 531 539 710 728 1592 1596 2238 2240 2241 2247 3732 3738 3810 3811", "B3LYP-D4_atoms_Å": "Fe 0.000 0.000 0.000; C 0.529 -1.519 1.130; N 0.829 -2.424 1.805; C 1.513 -0.418 -1.095; N 2.424 -0.676 -1.779; C 1.140 1.208 0.955; N 1.819 1.940 1.559; C -0.542 1.527 -1.116; N -0.875 2.428 -1.782; O -1.593 0.381 1.197; O -1.193 -1.209 -1.102; H -1.760 1.318 1.390; H -1.583 -0.071 2.058; H -2.135 -0.972 -1.060; H -1.143 -2.157 -0.894", "its_clusters_with_outer_waters": [{"hydrogen_bonds_given_to_the_outer_waters": 4, "hydrogen_bonds_taken_from_them": 6, "ωB97M-V_charge_on_them_e": 0.06, "B3LYP-D4_bonds_to_the_centre_Å": {"C of CN": [1.926, 1.93, 1.952, 1.965], "H₂O": [1.985, 1.995]}, "ωB97M-V_chemical_potential_less_that_with_no_outer_waters_kJ_per_mol": -29.7}], "the_first_cluster's_B3LYP-D4_atoms_Å": "Fe 0.000 0.000 0.000; C 0.898 -1.511 0.849; N 1.466 -2.401 1.349; C 0.766 -0.602 -1.667; N 1.221 -0.967 -2.676; C 1.618 0.980 0.367; N 2.605 1.547 0.627; C -0.804 1.542 -0.916; N -1.275 2.465 -1.455; O -0.784 0.571 1.732; O -1.655 -1.040 -0.398; H -1.459 1.300 1.708; H -0.173 0.743 2.524; H -2.482 -0.599 -0.055; H -1.682 -1.960 -0.012; O -2.771 4.396 -0.071; H -3.636 4.558 -0.478; H -2.283 3.835 -0.719; O -2.801 2.349 1.731; H -2.832 3.145 1.140; H -3.091 2.647 2.607; O -2.433 -1.463 2.824; H -1.777 -0.789 2.539; H -2.447 -1.427 3.792; O 0.212 -4.951 1.388; H 0.193 -5.331 2.280; H 0.790 -4.160 1.462; O 2.345 -1.818 -5.131; H 1.944 -1.548 -4.272; H 2.123 -2.756 -5.221; O 0.618 0.917 3.885; H 1.593 0.952 3.728; H 0.483 0.040 4.318; O -3.869 -0.040 0.770; H -3.695 -0.592 1.558; H -3.606 0.862 1.065; O 3.346 0.746 3.400; H 3.315 -0.237 3.471; H 3.299 0.942 2.445; O 0.432 -1.661 4.900; H -0.171 -2.117 4.293; H 1.336 -1.880 4.567; O 2.924 -1.983 3.746; H 3.618 -2.640 3.991; H 2.559 -2.272 2.882; O -2.037 -3.372 0.860; H -1.275 -3.966 1.047; H -2.186 -2.872 1.692; O 4.900 -3.751 4.524; H 4.562 -4.642 4.710; H 5.572 -3.887 3.838"}, {"species": "[Fe(CN)₄(H₂O)₂]²⁻", "spin": "singlet", "spins_tried": ["quintet", "singlet"], "coordination_number": 6, "shape": "octahedral", "opposite_each_other": ["C of CN and C of CN", "C of CN and H₂O", "C of CN and H₂O"], "bonds_to_the_centre": [{"donor": "C of CN", "B3LYP-D4_lengths_Å": [1.904, 1.906, 1.958, 1.958], "ωB97M-V_bond_orders": [0.63, 0.63, 0.49, 0.49]}, {"donor": "H₂O", "B3LYP-D4_lengths_Å": [2.127, 2.137], "ωB97M-V_bond_orders": [0.17, 0.16]}], "ωB97M-V_charges_e": {"Fe": 0.75, "CN, on average": -0.75, "H₂O, on average": 0.12}, "most_positive_proton": {"on": "O", "ωB97M-V_charge_e": 0.426, "B3LYP-D4_bond_length_Å": 0.97}, "ωB97M-V_levels_eV": {"highest filled": -8.335, "lowest empty": 0.924}, "ωB97M-V_dipole_D": 16.82, "ωB97M-V_SMD_solvation_energy_kJ_per_mol": -801.1, "B3LYP-D4_zero_point_energy_kJ_per_mol": 217.1, "symmetry_number": 2, "searched": {"relaxations by the learned potential": 3168, "constitutions ranked by DFT": 161, "forms that DFT began to relax": 39}, "other_forms": [{"form": "[Fe(CN)₄]²⁻", "spin": "quintet", "shape": "tetrahedral", "donors": {"C of CN": 4}, "free_energy_above_it_with_no_outer_waters_kJ_per_mol": {"ωB97M-V": -12.5, "PBE0-D3(BJ)": -34.6, "r²SCAN-D4": 49.5, "LC-ωPBE-D3(BJ)": -6.7}}], "B3LYP-D4_harmonic_wavenumbers_cm⁻¹": "83 86 87 93 99 104 129 134 143 166 180 278 305 336 357 367 374 385 391 408 474 477 491 497 531 536 559 600 623 1585 1587 2147 2155 2160 2184 3759 3760 3832 3833", "B3LYP-D4_atoms_Å": "Fe 0.000 0.000 0.000; C -0.691 0.545 -1.749; N -1.096 0.892 -2.796; C 0.738 -0.421 1.763; N 1.190 -0.654 2.824; C 0.677 -1.626 -0.722; N 1.112 -2.623 -1.172; C -1.665 -0.808 0.455; N -2.696 -1.300 0.739; O -0.648 1.880 0.781; O 1.803 1.033 -0.452; H -0.619 2.571 0.101; H -0.051 2.194 1.478; H 2.568 0.620 -0.021; H 2.004 0.995 -1.400", "forms_compared_with_outer_waters": {"about": "Each is from its own search, and as DFT left it. Their free energies are by ωB97M-V and the learned potential's vibrations, and are unsure by about 10 kJ/mol. ", "forms": [{"form": "[Fe(CN)₄(H₂O)₂]²⁻", "spin": "singlet", "shape": "octahedral", "donors": {"C of CN": 4, "H₂O": 2}, "free_energy_kJ_per_mol": 0}, {"form": "[Fe(CN)₄]²⁻", "spin": "quintet", "shape": "tetrahedral", "donors": {"C of CN": 4}, "free_energy_kJ_per_mol": 65}]}, "its_clusters_with_outer_waters": [{"hydrogen_bonds_given_to_the_outer_waters": 4, "hydrogen_bonds_taken_from_them": 10, "ωB97M-V_charge_on_them_e": -0.27, "B3LYP-D4_bonds_to_the_centre_Å": {"C of CN": [1.892, 1.897, 1.94, 1.942], "H₂O": [2.11, 2.124]}, "ωB97M-V_chemical_potential_less_that_with_no_outer_waters_kJ_per_mol": -39.0}], "the_first_cluster's_B3LYP-D4_atoms_Å": "Fe 0.000 0.000 0.000; C -0.745 -0.024 -1.791; N -1.212 -0.026 -2.871; C 0.752 0.039 1.791; N 1.201 0.042 2.877; C 0.604 -1.781 -0.209; N 1.044 -2.863 -0.351; C -1.671 -0.566 0.697; N -2.722 -0.886 1.118; O -0.588 2.020 0.159; O 1.844 0.763 -0.728; H -0.392 2.548 -0.651; H -0.177 2.539 0.900; H 2.529 0.054 -0.775; H 1.806 1.155 -1.643; O 0.520 2.286 4.484; H 0.786 1.445 4.046; H 1.261 2.508 5.069; O -5.017 0.629 0.796; H -5.353 0.889 1.667; H -4.266 0.009 0.986; O -0.287 3.528 -2.139; H -0.301 4.491 -2.033; H -1.171 3.277 -2.516; O 0.638 3.578 2.000; H 0.598 3.196 2.906; H 1.535 3.340 1.662; O 1.801 2.026 -3.110; H 1.084 2.649 -2.849; H 1.409 1.495 -3.840; O -3.320 2.606 -0.251; H -2.419 2.335 0.032; H -3.931 1.930 0.122; O -2.689 2.517 -2.929; H -2.307 1.620 -3.030; H -3.037 2.520 -2.002; O 2.980 2.749 0.800; H 2.590 2.014 0.264; H 3.588 2.312 1.415; O 0.478 0.483 -5.051; H -0.216 0.266 -4.381; H 0.030 1.049 -5.698; O 3.119 -0.498 4.861; H 2.456 -0.305 4.156; H 3.933 -0.072 4.554; O 2.123 -5.408 -0.657; H 3.077 -5.308 -0.525; H 1.755 -4.495 -0.543; O 3.641 -1.334 -0.767; H 4.020 -1.491 -1.646; H 2.935 -2.004 -0.676"}], "run_times": ["a search by a learned potential (OrbMol-v2, with a cheap continuum), with single points by B3LYP-D4 in C-PCM water in PySCF, 5 runs (15 atoms): 109 to 311 s each on 16 vCPUs (AMD EPYC).", "relaxation of the likeliest forms by B3LYP-D4 in C-PCM water, in PySCF, 18 runs (9 to 15 atoms): 203 to 1,356 s each on 8 vCPUs (AMD EPYC, Intel Xeon).", "a search by a learned potential (OrbMol-v2, with a cheap continuum), with single points and forces by B3LYP-D4 in C-PCM water in PySCF, 8 runs (15 atoms): 232 to 710 s each on 16 vCPUs (AMD EPYC, Intel Xeon).", "a search by a learned potential (OrbMol-v2, with a cheap continuum and a closed-shell stand-in for the centre), with single points by B3LYP-D4 in C-PCM water in PySCF, 4 runs (15 atoms): 102 to 320 s each on 16 vCPUs (AMD EPYC).", "a search by a learned potential (OrbMol-v2, with a cheap continuum and a closed-shell stand-in for the centre), with single points and forces by B3LYP-D4 in C-PCM water in PySCF, 8 runs (15 atoms): 199 to 1,489 s each on 16 vCPUs (AMD EPYC, Intel Xeon).", "a search by a learned potential (OrbMol-v2, with a cheap continuum), with single points by B3LYP-D4 in C-PCM water in PySCF (3 atoms): 18 s on 8 vCPUs (AMD EPYC).", "relaxation of the likeliest forms by B3LYP-D4 in C-PCM water, in PySCF (3 atoms): 17 s on 4 vCPUs (AMD EPYC).", "vibrations by B3LYP-D4 in C-PCM water, in PySCF, 3 runs (2 to 9 atoms): 5 to 246 s each on 4 vCPUs (AMD EPYC).", "def2-TZVPD single points in PySCF, in four functionals in SMD water, and in ωB97M-V also in C-PCM and a vacuum, 27 runs (2 to 15 atoms): 5 to 940 s each on 4 vCPUs (AMD EPYC, Intel Xeon).", "vibrations by B3LYP-D4 in C-PCM water, in PySCF, 3 runs (15 atoms): 268 to 385 s each on 16 vCPUs (AMD EPYC).", "a search of outer waters by a learned potential (OrbMol-v2, with a cheap continuum), 3 runs (45 to 51 atoms): 394 to 1,125 s each on 32 vCPUs (AMD EPYC, Intel Xeon).", "relaxation with outer waters by B3LYP-D4 in C-PCM water, in PySCF, 6 runs (45 to 51 atoms): 990 to 3,435 s each on 16 vCPUs (AMD EPYC, Intel Xeon).", "a search of outer waters by a learned potential (OrbMol-v2, with a cheap continuum), with a closed-shell stand-in for the centre, 3 runs (45 to 51 atoms): 564 to 1,567 s each on 32 vCPUs (AMD EPYC).", "vibrations with outer waters by B3LYP-D4 in C-PCM water, in PySCF, 5 runs (51 atoms): 2,127 to 3,602 s each on 32 vCPUs (AMD EPYC).", "def2-TZVPD single points in PySCF, in three functionals in SMD water, 2 runs (51 atoms): 1,036 to 1,414 s each on 32 vCPUs (AMD EPYC).", "def2-TZVPD single points in PySCF, in three functionals in SMD water (45 atoms): 899 s on 16 vCPUs (AMD EPYC).", "relaxation by B3LYP-D4 in C-PCM water, in PySCF (2 atoms): 17 s on 4 vCPUs (AMD EPYC)."]}